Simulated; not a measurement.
{"formula": "CdIn2Se4", "space_group": "I-42m", "property": "quasiparticle band gap", "method": {"name": "G₀W₀ from r²SCAN, without phonons or spin–orbit coupling, but for the values that name the coupling", "program": "dft", "known_error": "In our tests on 16 semiconductors with heavy atoms, none an oxide, G₀W₀ from r²SCAN missed the measured band gap by 0.2 eV on average without spin–orbit coupling, and by 0.13 with it."}, "notes": ["For the gap with spin–orbit coupling, each band edge is moved as the coupling moves it in r²SCAN.", "The DFT code gives the quasiparticle levels, and our own scripts extrapolate them in plane waves and k-points and interpolate them onto a denser mesh of k-points."], "values": {"band_gap_eV": 1.93, "gap_type": "direct", "valence_top_at": "Γ", "conduction_bottom_at": "Γ", "least_direct_gap_eV": 1.93, "numerical_error_eV": 0.06, "quasiparticle_weight_at_valence_top": 0.76, "quasiparticle_weight_at_conduction_bottom": 0.8, "gap_between_the_same_states_in_r²SCAN_eV": 1.24, "gap_between_the_same_states_with_bare_exchange_eV": 6.7, "band_gap_with_spin_orbit_eV": 1.82, "least_direct_gap_with_spin_orbit_eV": 1.82}, "measured": ["Measured on CdIn2Se4 (α, P-42m): band gap 1.55 eV (indirect, photoconductivity).", "Measured on CdIn2Se4 (P-42m): band gap 1.55 eV (photocurrent spectral response in a photoelectrochemical cell).", "Measured on CdIn2Se4 (α, P-42m): band gap 1.48 eV (indirect, optical absorption).", "Measured on CdIn2Se4 (β): smallest direct gap 1.49 eV (300 K, unpolarized, absorption).", "Measured on CdIn2Se4 (α, P-42m): smallest direct gap 1.73 eV (absorption edge).", "Measured on CdIn2Se4 (pseudocubic, P-42m): smallest direct gap 1.72 eV (300 K, optical)."], "structure": {"cell": {"a": 5.789, "c": 11.852}, "sites": [["Cd", "2a", 0, 0, 0], ["In", "4d", 0, 0.5, 0.25], ["Se", "8i", 0.2226, 0.2226, 0.3845]], "relaxed_in": "r²SCAN+rVV10", "starting_structure": "a calculated one from the Materials Project"}, "ground_state": {"method": "r²SCAN+rVV10", "program": "dft", "energy_above_hull_meV_per_atom": 0, "band_gap_eV": 1.2, "magnetic_order": "none"}, "notes_on_the_results": {"notes": ["G₀W₀ starts from r²SCAN without rVV10, whose gap on this structure is 1.24 eV.", "On 64 k-points, with the screening and the empty bands cut off at 100 eV, G₀W₀'s gap is an unconverged 1.83 eV. Extrapolating the mesh, from 32 and 64 points, changes that by +0.03 eV. Extrapolating the basis, by runs with harder PAW files and cutoffs of up to 260 eV on a coarser mesh, and by a remainder that is fitted to higher cutoffs in small cells, changes it by +0.07 eV. The numerical error is about ±0.06 eV, mostly from the basis."]}, "run_times": {"this_property": ["G₀W₀@r²SCAN quasiparticle energies with their ground state, 5 runs (7 atoms): from 6 s (4 k-points, 506 bands, 100 eV screening cutoff) to 98 s (4 k-points, 1,954 bands, 260 eV screening cutoff) on 4 vCPUs, summing to 3.1 min.", "G₀W₀@r²SCAN quasiparticle energies with their ground state (7 atoms, 4×4×4 k-mesh, 506 bands, 100 eV screening cutoff): 52 s on 16 vCPUs (Intel Xeon).", "r²SCAN+rVV10 single point with band energies (7 atoms, 75 k-points, bands at 10 k-points): 11 s on 4 vCPUs (Intel Xeon).", "r²SCAN single point, 2 runs (7 atoms): 8 s (75 k-points) and 11 s (200 k-points) on 4 vCPUs (AMD EPYC).", "r²SCAN single point with band energies, 2 runs (7 atoms, 75 k-points): 7 s (bands at 3 k-points) and 13 s (bands at 49 k-points) on 4 vCPUs (AMD EPYC).", "r²SCAN+SOC single point with band energies (7 atoms, 75 k-points, with a search for the band edges over many further k-points): 28 s on 16 vCPUs (Intel Xeon).", "Together these used 37 vCPU-minutes."]}}